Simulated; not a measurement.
{"formula": "MgHgSe2", "space_group": "R3m", "property": "electronic permittivity and Born charges", "method": {"name": "HSE06 perturbation theory, with the ions held, on the structure from r²SCAN+rVV10", "program": "dft", "known_error": "In our tests of HSE06 on 19 crystals without moments, the electronic permittivity was typically 2% from the measured one, and at worst 35% too low."}, "notes": ["Those differ slightly, which adds to the error of any difference between the runs, and can by itself fail a check.", "The indices and the reflectance, at normal incidence, hold well below the gap and above the vibrations, and the polarisability is by Clausius and Mossotti's relation. A single permittivity is a mean over directions, and the single index and the reflectance follow from the mean electronic permittivity. The principal indices are listed lowest first, and the birefringence is their spread.", "Tensors have x along a and y in the plane of a and b, and a Born tensor is that of the atom at its site's listed position, with a row for each direction of the field. An element's sites are numbered in the structure's order.", "The structure's stability wasn't tested in HSE06.", "The values leave out spin–orbit coupling.", "The remaining notes are on the crystal's structure and ground state.", "Without spin–orbit coupling, a narrow gap in r²SCAN+rVV10 of a compound of Sb, Te, Hg or Tl can be too wide as well as too narrow."], "caution": "Some of these results are doubtful; see the notes after them.", "structure": {"cell": {"a": 4.284, "c": 20.745}, "sites": [["Mg", "3a", 0, 0, 0], ["Hg", "3a", 0, 0, 0.4967], ["Se", "3a", 0, 0, 0.3684], ["Se", "3a", 0, 0, 0.876]], "relaxed_in": "r²SCAN+rVV10", "starting_structure": "a calculated one from the Alexandria database"}, "values": {"electronic_permittivity": 6.48, "refractive_index": 2.55, "principal_refractive_indices": [2.469, 2.584, 2.584], "birefringence": 0.115, "reflectance_below_the_gap": 0.19, "electronic_polarisability_Å3_per_formula_unit": 17.0, "electronic_permittivity_tensor": [[6.68, 0, 0], [0, 6.68, 0], [0, 0, 6.1]], "born_charges_e": [{"site": "Mg", "mean": 1.97, "tensor": [[1.85, 0, 0], [0, 1.85, 0], [0, 0, 2.21]]}, {"site": "Hg", "mean": 2.66, "tensor": [[2.83, 0, 0], [0, 2.83, 0], [0, 0, 2.31]]}, {"site": "Se1", "mean": -2.06, "tensor": [[-1.96, 0, 0], [0, -1.96, 0], [0, 0, -2.26]]}, {"site": "Se2", "mean": -2.57, "tensor": [[-2.72, 0, 0], [0, -2.72, 0], [0, 0, -2.26]]}]}, "ground_state": {"method": "r²SCAN+rVV10", "program": "dft", "energy_above_hull_meV_per_atom": 36, "magnetic_order": "none"}, "notes_on_the_results": {"notes": ["Where the gap without exact exchange is narrow or closed, as it is here, HSE06's electronic permittivity can be far off."]}, "run_times": {"this_property": ["HSE06 single point (4 atoms, 108 k-points): 14 s on 16 vCPUs (AMD EPYC).", "HSE06 DFPT permittivity and Born charges with their ground state (4 atoms, 108 k-points): 2.6 min on 16 vCPUs (AMD EPYC).", "HSE06 DFPT permittivity and Born charges with their ground state (4 atoms, 256 k-points, 864-point non-uniform k-mesh for the field's response in a reduced basis, 3×3×3 k-mesh for the exact exchange in that response): 5.7 min on 32 vCPUs (AMD EPYC).", "r²SCAN DFPT permittivity and Born charges with their ground state (4 atoms, 108 k-points): 38 s on 4 vCPUs (AMD EPYC).", "r²SCAN DFPT permittivity and Born charges with their ground state (4 atoms, 392 k-points, further k-points of its own for the field's response): 15 s on 16 vCPUs (AMD EPYC).", "Together these used 3.9 vCPU-hours."]}}